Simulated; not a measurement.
{"property": "hyperfine couplings of a paramagnetic defect, as ESR and ENDOR would see them", "host": "monoclinic HfO₂", "formula": "HfO2", "defect": "Br on a site of O", "symbol": "Br_O", "charge": 0, "spin_S": "1/2", "lies_on": "site 2 of O's 2 kinds (3 Hf at a mean 2.08 Å in the crystal)", "method": "Every coupling is calculated by DFT, and not measured, in the plane-wave PAW program VASP 6.6.1 (a patched build), with the tensors as in Szász, Hornos, Marsman and Gali (Phys. Rev. B 88, 075202). Each is under its method's name: the screened hybrid HSE06; DD-PBE0, an unscreened hybrid with a share of 1/ε∞ = 0.22 of exact exchange (with ε∞ from r²SCAN in our DFT code); the meta-GGA r²SCAN; or the GGA PBEsol. With less exact exchange a trapped carrier tends to spread further. The cell has 144 sites, on r²SCAN's lattice from our DFT code, with the Γ point alone, a cutoff of 400 eV and the PAW files Br_GW, Hf_sv and O. The starting structure and the spin came from an earlier search over sites, shapes and spins, in r²SCAN and HSE06 in our DFT code. HSE06 relaxed it at that spin, aiming at forces under 0.05 eV/Å. Each method was then made self-consistent at that one structure and spin, from HSE06's orbitals. The contact term includes VASP's perturbative term for the core's polarisation at O, which VASP finds with a GGA's potential in every method. It leaves out the frozen core's polarisation at Br and Hf. No quadrupole coupling is given for Hf, as the field gradient there depends too much on the PAW file or on spin–orbit coupling. The calculation is scalar-relativistic, with no spin–orbit coupling, and so has no g shift and no orbital term. It has no vibrations either. Nuclear spins, moments and abundances are from EasySpin's table, after Stone (IAEA INDC(NDS)-0658 and 0650).", "lab_check": "Couplings of a host's own d metal, or of a guest like it, with spin in its d shell are hardly checked, and may be as poor as those of other transition metals. For transition-metal guests' own nuclei, the method missed its check against 28 measured couplings: HSE06's median error in a coupling's size was 39%, with 8 within 30%. DD-PBE0's was 39%, r²SCAN's 51% and PBEsol's 48%. Even the 16 d³ and d⁵ ions of V to Fe, which have little orbital moment, were all too small in size in HSE06, by 30 to 57%. The 5 d⁷ and d⁸ ions of Co, Ni and Cu, whose orbital term is left out, were all too large, by 15 to 216%. For nuclei other than transition-metal guests' own, the method passed its check against 73 measured couplings of 45 centres: HSE06's median error in a coupling's size was 7%, with 65 within 30%. DD-PBE0's was 7%, r²SCAN's 10% and PBEsol's 19%. HSE06's median error in 16 measured quadrupole couplings' sizes was 8%, and 58 of 71 centres had the point group of their source's model. Signs weren't checked, and many of the measured values were read from abstracts or from others' tables. Another 8 measured centres have no finished calculation.", "known_error": "In tests in HSE06 on a few centres, the largest coupling of the atom with the most spin changed by up to 7% in a cell twice as large (5 centres, in SiC, AlN, Si₃N₄ and HfO₂), by up to 3% with a higher cutoff and finer grids (9 centres), and by under 1% when relaxed further (10). In the first two of those tests, weaker couplings changed by up to 11% and 6%. All of those were at the Γ point. For five more centres in smaller cells of InGaZnO₄, In₂O₃ and ZnO, three of them at a mean-value point, the higher cutoff and finer grids changed none by over 4%. In narrower gaps the spin reaches further, and the errors are larger: for Se⁺ in Si, in PBEsol, 512 sites on a mesh changed the nearest Si's coupling by about 20%, and a weaker one by over a factor of two. Each PAW file was tested on a few small radicals or free ions, against all-electron X2C in PySCF in the same functional, with the coupling's operator by our own code. Each isotope below has VASP's error in a for the worst test with s-like spin, and for the worst with pure p or d spin, whose a comes from polarisation alone, where there was such a test. Those errors are percentages of the all-electron HSE06 value, and a positive one lies on the side away from zero. With p or d spin, much of r²SCAN's and PBEsol's difference from HSE06 in a is this error in the core's treatment, so b and the atoms' spins compare the functionals more fairly. The field gradients weren't tested in that way. Quadrupole couplings of B, Zn, Ga, Ge and In may be somewhat off. Searching 47 defects again, with three times the random moves, found a state that was over 0.1 eV lower at 5 of their 154 stable charges (3%), all in oxides.", "definitions": "Couplings are for H = S·A·I, with the state's whole spin S, and include the sign of the isotope's magnetic moment. The isotropic part a is the contact term. The axial part b is half of the dipolar principal value of largest size, so an axial tensor has a + 2b along its axis and a − b across it. At g = 2, 28.0 MHz splits a line by 1 mT. Vzz is the electric field gradient's principal value of largest size, and η is |Vxx − Vyy|/|Vzz|. In the methods other than HSE06, b and Vzz are from the principal values whose axes lie nearest to HSE06's. An atom's spin is the net spin, in electrons, of all the space that is nearer to it than to any other atom, so a vacancy's is shared among its neighbours. The parts by angular momentum are those within its PAW sphere, which misses much of a diffuse orbital and can take in some of a neighbour's. Places are in Å from the defect's middle. They and the axes are in the Cartesian frame of the primitive cell below. A small v is a vacancy.", "notes": ["Spin lies in the d shell of Hf. Except in high-spin d⁵ and octahedral d³, the missing orbital term can change its couplings by up to a factor of three, or even their sign.", "A list of an atom's neighbours stops at twelve, so more can lie within its range of lengths."], "structure_in_HSE06": {"in_words": "One Br lies 0.74 Å from a 3-fold site of O, with 3 Hf at 2.49 to 2.68 Å and 9 O at 2.60 to 3.05 Å.", "atoms_as_element_x_y_z_spin": ["Br 0.00 0.00 0.00 0.01", "Hf -2.27 0.94 0.38 0.36", "Hf 1.19 -2.18 -0.22 0.00", "O -0.87 2.43 -0.33 0.05", "Hf 0.58 0.34 2.60 0.01", "O 0.42 -1.49 -2.22 0.00", "O 2.06 -0.90 1.54 0.00", "O 1.66 1.86 1.35 0.00", "O -1.22 1.36 2.20 0.01", "O -2.62 -0.72 -1.09 0.01", "O 2.62 -0.84 -1.09 0.00"]}, "spin_on_all_atoms_by_element": {"HSE06": {"Br": 0.01, "Hf": 0.67, "O": 0.32}, "DD-PBE0": {"Br": 0.01, "Hf": 0.67, "O": 0.32}, "r²SCAN": {"Br": 0.01, "Hf": 0.67, "O": 0.32}, "PBEsol": {"Br": 0.01, "Hf": 0.65, "O": 0.34}}, "isotopes": {"⁷⁹Br": {"I": "3/2", "γ/2π_MHz/T": 10.704, "Q_barn": 0.313, "natural_abundance_percent": 50.69, "tests_on_radicals": {"with s-like spin": {"all_electron_a_in_HSE06_MHz": 184, "VASP's_error_percent": {"HSE06": -17, "r²SCAN": -31, "PBEsol": -6}}, "with pure p spin": {"all_electron_a_in_HSE06_MHz": -279, "VASP's_error_percent": {"HSE06": 16, "r²SCAN": 51, "PBEsol": 0}}, "VASP's_error_in_b_in_HSE06_percent": 2}}, "¹⁷⁷Hf": {"I": "7/2", "γ/2π_MHz/T": 1.728, "Q_barn": 3.37, "natural_abundance_percent": 18.6, "tests_on_radicals": {"with pure d spin": "none", "with s-like spin": {"all_electron_a_in_HSE06_MHz": 511, "VASP's_error_percent": {"HSE06": 10, "r²SCAN": 10, "PBEsol": 12}}, "VASP's_error_in_b_in_HSE06_percent": -7}}, "¹⁷O": {"I": "5/2", "γ/2π_MHz/T": -5.774, "Q_barn": -0.0256, "natural_abundance_percent": 0.038, "tests_on_radicals": {"with s-like spin": {"all_electron_a_in_HSE06_MHz": -275, "VASP's_error_percent": {"HSE06": 3, "r²SCAN": 15, "PBEsol": 6}}, "with pure p spin": {"all_electron_a_in_HSE06_MHz": -58.8, "VASP's_error_percent": {"HSE06": 5, "r²SCAN": 69, "PBEsol": 19}}, "VASP's_error_in_b_in_HSE06_percent": 2}}}, "about_the_shells": "No symmetry was imposed on the runs. The approximate point group has those of the crystal's operations that keep the nearby atoms within 0.07 Å (0.2 Å in a flexible network, if its bonds match), and the main spins and their couplings within 15%, in HSE06 or on a mesh if one was run. Spins and tensors are averaged over it, since the supercell and its k-point often have less symmetry than the defect. Where they split like nuclei by more than that, the group found is too low. A shell is the nuclei of one element that lie about as far from the defect's middle and whose principal values match within about 5% of the largest, by symmetry or by chance. Its values are their mean, and its place, neighbours and axis are those of one of them. Only the defect's own atoms, those with the most spin and the most strongly coupled are given, and none that lies nearly as close to the defect's image in the next cell. The values are for one frozen structure, whose spin can be gathered on fewer atoms than ESR finds. A real centre that hops or tunnels between like distortions shows their average, and one on another of the host's sites may differ.", "approximate_point_group": "C1", "shells": [{"nucleus": "⁷⁹Br", "count": 1, "role": "the defect's own", "place_Å": "0.00 0.00 0.00", "from_the_nearest_atom_with_the_most_spin_Å": 2.49, "neighbours": "3 Hf at 2.49 to 2.68 Å and 4 O at 2.60 to 2.84 Å", "spin_on_each_atom": {"HSE06": 0.014, "DD-PBE0": 0.014, "r²SCAN": 0.013, "PBEsol": 0.014}, "spin_in_its_sphere_in_HSE06": {"p": -0.004, "d": 0.004}, "isotropic_a_MHz": {"HSE06": -18.9, "DD-PBE0": -17.9, "r²SCAN": -12.1, "PBEsol": -13.0}, "axial_b_MHz": {"HSE06": -2.9, "DD-PBE0": -2.8, "r²SCAN": -2.1, "PBEsol": -2.37}, "principal_values_in_HSE06_MHz": [-24.7, -17.1, -14.9], "axis_of_b_in_HSE06": "0.99 -0.11 -0.02", "quadrupole_coupling_eQVzz/h_MHz": {"HSE06": -85.4, "DD-PBE0": -85.5, "r²SCAN": -85.2, "PBEsol": -86.5}, "η_in_HSE06": 0.75}, {"nucleus": "¹⁷⁷Hf", "count": 1, "role": "the one with the most spin in HSE06", "place_Å": "-2.27 0.94 0.38", "neighbours": "6 O at 2.08 to 2.24 Å and 1 Br at 2.49 Å", "spin_on_each_atom": {"HSE06": 0.361, "DD-PBE0": 0.354, "r²SCAN": 0.33, "PBEsol": 0.283}, "spin_in_its_sphere_in_HSE06": {"s": 0.002, "p": 0.003, "d": 0.326}, "isotropic_a_MHz": {"HSE06": -25.9, "DD-PBE0": -22.5, "r²SCAN": -25.5}, "axial_b_MHz": {"HSE06": -7.35, "DD-PBE0": -7.43, "r²SCAN": -5.45, "PBEsol": -6.47}, "principal_values_in_HSE06_MHz": [-40.6, -25.1, -12.0]}, {"nucleus": "¹⁷⁷Hf", "count": 1, "place_Å": "-4.12 3.33 -0.10", "from_the_nearest_atom_with_the_most_spin_Å": 3.05, "neighbours": "7 O at 2.04 to 2.28 Å", "spin_on_each_atom": {"HSE06": 0.175, "DD-PBE0": 0.175, "r²SCAN": 0.173, "PBEsol": 0.158}, "spin_in_its_sphere_in_HSE06": {"s": 0.001, "p": 0.003, "d": 0.148}, "isotropic_a_MHz": {"HSE06": -20.8, "DD-PBE0": -19.6, "r²SCAN": -27.1, "PBEsol": -11.9}, "axial_b_MHz": {"HSE06": 6.22, "DD-PBE0": 6.36, "r²SCAN": 5.62, "PBEsol": 5.95}, "principal_values_in_HSE06_MHz": [-29.9, -24.1, -8.33], "axis_of_b_in_HSE06": "0.96 -0.27 0.03"}, {"nucleus": "¹⁷O", "count": 1, "place_Å": "-3.75 1.90 1.48", "from_the_nearest_atom_with_the_most_spin_Å": 2.08, "neighbours": "4 Hf at 2.08 to 2.29 Å", "spin_on_each_atom": {"HSE06": 0.079, "DD-PBE0": 0.079, "r²SCAN": 0.076, "PBEsol": 0.073}, "spin_in_its_sphere_in_HSE06": {"p": 0.017}, "isotropic_a_MHz": {"HSE06": 0.72, "DD-PBE0": 0.68, "r²SCAN": -4.48, "PBEsol": 1.91}, "core's_part_of_a_in_HSE06_MHz": 3.35, "axial_b_MHz": {"HSE06": -7.08, "DD-PBE0": -7.05, "r²SCAN": -6.74, "PBEsol": -6.14}, "principal_values_in_HSE06_MHz": [-13.4, 9.12, 6.48], "axis_of_b_in_HSE06": "0.50 0.74 -0.45", "quadrupole_coupling_eQVzz/h_MHz": {"HSE06": -0.51, "DD-PBE0": -0.5, "r²SCAN": -0.44, "PBEsol": -0.42}, "η_in_HSE06": 0.55}, {"nucleus": "¹⁷⁷Hf", "count": 1, "place_Å": "-4.55 5.45 2.51", "from_the_nearest_atom_with_the_most_spin_Å": 5.48, "neighbours": "7 O at 2.05 to 2.26 Å", "spin_on_each_atom": {"HSE06": 0.005, "DD-PBE0": 0.005, "r²SCAN": 0.006, "PBEsol": 0.007}, "spin_in_its_sphere_in_HSE06": {"d": 0.004}, "isotropic_a_MHz": {"HSE06": 11.4, "DD-PBE0": 11.8, "r²SCAN": 11.4, "PBEsol": 14.3}, "axial_b_MHz": {"HSE06": -0.27, "DD-PBE0": -0.28, "r²SCAN": -0.28, "PBEsol": -0.35}, "principal_values_in_HSE06_MHz": [11.8, 11.5, 10.9], "axis_of_b_in_HSE06": "0.69 -0.02 0.72"}, {"nucleus": "¹⁷⁷Hf", "count": 1, "place_Å": "-3.69 0.26 -2.71", "from_the_nearest_atom_with_the_most_spin_Å": 3.47, "neighbours": "7 O at 2.05 to 2.24 Å", "spin_on_each_atom": {"HSE06": 0.011, "DD-PBE0": 0.011, "r²SCAN": 0.013, "PBEsol": 0.015}, "spin_in_its_sphere_in_HSE06": {"d": 0.011}, "isotropic_a_MHz": {"HSE06": 8.88, "DD-PBE0": 8.83, "r²SCAN": 6.11, "PBEsol": 6.38}, "axial_b_MHz": {"HSE06": -0.34, "DD-PBE0": -0.34, "r²SCAN": -0.34, "PBEsol": -0.4}, "principal_values_in_HSE06_MHz": [9.36, 9.08, 8.19], "axis_of_b_in_HSE06": "-0.53 0.65 -0.55"}, {"nucleus": "¹⁷⁷Hf", "count": 1, "place_Å": "-4.57 0.25 2.56", "from_the_nearest_atom_with_the_most_spin_Å": 3.24, "neighbours": "7 O at 2.04 to 2.23 Å", "spin_on_each_atom": {"HSE06": 0.034, "DD-PBE0": 0.034, "r²SCAN": 0.038, "PBEsol": 0.043}, "spin_in_its_sphere_in_HSE06": {"d": 0.033}, "isotropic_a_MHz": {"HSE06": 7.27, "DD-PBE0": 7.48, "r²SCAN": 3.06, "PBEsol": 7.42}, "axial_b_MHz": {"HSE06": -0.44, "DD-PBE0": -0.48, "r²SCAN": -0.44, "PBEsol": -0.78}, "principal_values_in_HSE06_MHz": [8.11, 7.31, 6.38]}, {"nucleus": "¹⁷O", "count": 1, "place_Å": "-3.17 1.80 -1.35", "from_the_nearest_atom_with_the_most_spin_Å": 2.12, "neighbours": "4 Hf at 2.12 to 2.21 Å", "spin_on_each_atom": {"HSE06": 0.042, "DD-PBE0": 0.042, "r²SCAN": 0.04, "PBEsol": 0.038}, "spin_in_its_sphere_in_HSE06": {"p": 0.004}, "isotropic_a_MHz": {"HSE06": 0.19, "DD-PBE0": 0.14, "r²SCAN": -2.96, "PBEsol": 0.95}, "core's_part_of_a_in_HSE06_MHz": 0.87, "axial_b_MHz": {"HSE06": -3.04, "DD-PBE0": -3.02, "r²SCAN": -2.94, "PBEsol": -2.65}, "principal_values_in_HSE06_MHz": [-5.88, 3.89, 2.56], "axis_of_b_in_HSE06": "0.12 0.65 0.75", "quadrupole_coupling_eQVzz/h_MHz": {"HSE06": -1.06, "DD-PBE0": -1.06, "r²SCAN": -1.08, "PBEsol": -1.0}, "η_in_HSE06": 0.8}], "agreement_between_methods": {"about": "Each is against HSE06. The overlap is 1 − Σ|s − s′|/Σ(|s| + |s′|) over all atoms, and is 1 where their spins are the same. The counts and the mean are over the shells above that have a principal value of 5 MHz or more in HSE06, and the mean is of the changes' sizes, in the principal value whose axis lies nearest to that of HSE06's largest. DD-PBE0 has nearly HSE06's share of exact exchange in this host, so their agreement is little test.", "DD-PBE0": {"overlap_of_the_atoms'_spins": 0.99, "shells_with_the_same_sign_of_a": "8 of 8", "same_strongest_shell": true, "mean_change_in_the_largest_principal_value_percent": 3}, "r²SCAN": {"overlap_of_the_atoms'_spins": 0.96, "shells_with_the_same_sign_of_a": "6 of 8", "same_strongest_shell": true, "mean_change_in_the_largest_principal_value_percent": 29}, "PBEsol": {"overlap_of_the_atoms'_spins": 0.89, "shells_with_the_same_sign_of_a": "8 of 8", "same_strongest_shell": false, "mean_change_in_the_largest_principal_value_percent": 29}}, "host_crystal": {"space_group": "P2_1/c", "primitive_cell_Å": ["5.1136 0.0000 -0.0068", "0.0000 5.1816 0.0000", "-0.8647 0.0000 5.2237"], "supercell_matrix": [[-1, 2, -1], [1, 2, 1], [2, -1, -1]], "nearest_image_Å": 12.4}, "run_times": ["a rough start in PBEsol or PBEsol+U, an HSE06 relaxation, and the couplings in HSE06 and then in the three other methods, in VASP (144 atoms): 5,638 s on 16 vCPUs (Intel Xeon)."]}